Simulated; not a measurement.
{"material": "GaN with Ca on 8.33% of the cation sites and Nb on 4.17% of the cation sites, stress-free", "series": ["GaN with 4 X on cation sites and 2 Nb on cation sites, in a cell of 48 formula units, stress-free: the element X changes", "GaN with 2n Ca on cation sites and n Nb on cation sites, in a cell of 48 formula units, stress-free: the number n changes", "GaN with 4 Ca on cation sites and 2 X on cation sites, in a cell of 48 formula units, stress-free: the element X changes"], "method": "Plane-wave PAW DFT in our DFT code, with static nuclei, in a neutral periodic cell of 48 formula units, Ga42Ca4Nb2N48. Structures were searched with the learned potential PET-MAD, which also proposed the steps, and relaxed on r²SCAN+rVV10's forces at the k-point (¼, ¼, ¼). Values in r²SCAN, PBEsol and LDA are each relaxed again in that functional, on its own lattice, and HSE06's are single points on the r²SCAN+rVV10 structures. Energies, gaps and charges are taken on four k-points that include Γ, after a search for lower electronic states, which also tries spin in the main method, and in the others if the gap is narrow. A gap is between the last filled and the first empty level there, a defect's included. The smooth cutoff is centred at 570 eV, or 510 eV in HSE06. The cell's size and c/a are free, and it keeps its hexagonal or cubic shape. The cations are in one fixed quasi-random arrangement. Coordinations are Hoppe's effective ones, with their weighted bond lengths. The layered structure is the wurtzite's own cell, relaxed with each column's mean buckling held at zero, so it needn't be a minimum. Rock salt and zinc blende have a quasi-random arrangement of their own. Two cells' levels are lined up by the mean electrostatic potential at their N atoms. There is no vibrational, surface or interface energy.", "known_errors": ["The checks against measurements give mean differences, for r²SCAN+rVV10 unless another method is named. Our marks were set beforehand. A value's is in brackets, and changes between compositions or stresses have to be within 50% of their size, with 80% going the right way.", "The lattice constant a, against AlScN and GaScN films: 0.8% off on 13 values (mark 1%); the changes are 31% off; 9 of 9 go the right way. This met our marks.", "The ratio c/a, against AlScN, AlBN, GaScN and ZnMgO films: 0.9% off on 20 values (mark 1.5%); the changes are 33% off; 12 of 12 go the right way. This met our marks.", "The HSE06 gap, against AlScN, AlBN, AlYN and ZnMgO films: 12% off on 13 values (mark 10%); the changes are 39% off; 7 of 8 go the right way. This missed our marks.", "The dopant's share past which rock salt is lower than wurtzite, against where it first appears in films: 33% off on 4 values (mark 25%). This missed our marks. It's 49% against 35 to 40% in AlScN, 37% against 58% in ZnMgO, and 19% against 30% in AlCrN.", "Other dopants weren't checked, nor the effects of vacancies or strain.", "VASP's r²SCAN+rVV10 differs by 1% on 7 energies (of 339 meV per formula unit on average).", "In undoped crystals, on 33 energies (of 350 meV per formula unit on average), the differences from the RPA are 3% for r²SCAN+rVV10, 5% for r²SCAN, 9% for PBEsol, 6% for LDA and 4% for HSE06.", "A doped cell's stress-free phases are searched twice, the second time harder. So a lower form may remain.", "Another quasi-random arrangement of the dopants changed 36 energies between phases by 5% on average, and 27 meV per formula unit at most."], "doubts": ["Some of these results are doubtful; see the notes after them."], "energy_over_the_wurtzite_phase_meV_per_formula_unit": {"layered hexagonal (held flat)": {"r²SCAN+rVV10": 373.2, "r²SCAN": 381.2, "PBEsol": 350.2, "LDA": 360.9, "HSE06": 378.5, "methods_agree_on_the_sign": "yes"}, "rock salt": {"r²SCAN+rVV10": 685.3, "PBEsol": 647.3, "LDA": 655.0, "HSE06": 754.3, "methods_agree_on_the_sign": "yes among these, but there is no value in r²SCAN"}, "zinc blende": {"r²SCAN+rVV10": 67.5, "r²SCAN": 67.5, "PBEsol": 62.4, "LDA": 63.4, "HSE06": 73.1, "methods_agree_on_the_sign": "yes"}}, "lowest_of_these": {"r²SCAN+rVV10": "wurtzite", "r²SCAN": "wurtzite", "PBEsol": "wurtzite", "LDA": "wurtzite", "HSE06": "wurtzite"}, "changes": {"from": "GaN, stress-free", "the layered hexagonal (held flat) phase's energy over the wurtzite phase's, in meV per formula unit": {"r²SCAN+rVV10": -117.0, "r²SCAN": -114.2, "PBEsol": -117.9, "LDA": -126.1, "HSE06": -111.2, "methods_agree_on_the_sign": "yes"}, "the rock salt phase's energy over the wurtzite phase's, in meV per formula unit": {"r²SCAN+rVV10": -206.0, "PBEsol": -213.2, "LDA": -225.6, "HSE06": -200.8, "methods_agree_on_the_sign": "yes among these, but there is no value in r²SCAN"}, "the zinc blende phase's energy over the wurtzite phase's, in meV per formula unit": {"r²SCAN+rVV10": 53.8, "r²SCAN": 53.5, "PBEsol": 50.8, "LDA": 52.6, "HSE06": 54.2, "methods_agree_on_the_sign": "yes"}, "the wurtzite phase's gap, in eV": {"r²SCAN+rVV10": -0.43, "r²SCAN": -0.42, "PBEsol": -0.38, "LDA": -0.43, "HSE06": -0.42, "methods_agree_on_the_sign": "yes"}, "the wurtzite phase's last filled and first empty levels, in eV": {"HSE06": [0.19, -0.23]}}, "phases": {"wurtzite": {"search": "PET-MAD relaxed 51 starts, of which 51 kept this phase, and r²SCAN+rVV10 refined 2.", "r²SCAN+rVV10": {"a_A": 3.24, "c_A": 5.221, "c_over_a": 1.611, "mean_u": 0.3792, "least_and_most_buckling_of_a_column_A": [0.47, 0.7], "volume_per_cation_site_A3": 23.73, "by_element": {"Ga": {"coordination": 3.9, "bond_A": 1.951, "bader_charge_e": 1.65}, "Ca": {"coordination": 4.0, "bond_A": 2.251, "bader_charge_e": 1.45}, "Nb": {"coordination": 3.8, "bond_A": 1.943, "bader_charge_e": 2.35}, "N": {"coordination": 3.8, "bond_A": 1.958, "bader_charge_e": -1.67}}}, "r²SCAN": {"a_A": 3.247, "c_A": 5.233}, "PBEsol": {"a_A": 3.244, "c_A": 5.23}, "LDA": {"a_A": 3.213, "c_A": 5.183}, "gap_eV": {"r²SCAN+rVV10": 1.94, "r²SCAN": 1.94, "PBEsol": 1.51, "LDA": 1.7, "HSE06": 2.84}}, "layered hexagonal (held flat)": {"r²SCAN+rVV10": {"a_A": 3.375, "c_A": 4.68, "c_over_a": 1.387, "mean_u": 0.5, "least_and_most_buckling_of_a_column_A": [0.0, 0.0], "volume_per_cation_site_A3": 23.07, "by_element": {"Ga": {"coordination": 3.7, "bond_A": 1.96, "bader_charge_e": 1.69}, "Ca": {"coordination": 4.7, "bond_A": 2.273, "bader_charge_e": 1.43}, "Nb": {"coordination": 3.9, "bond_A": 1.967, "bader_charge_e": 2.38}, "N": {"coordination": 3.6, "bond_A": 1.969, "bader_charge_e": -1.69}}}, "r²SCAN": {"a_A": 3.375, "c_A": 4.721}, "PBEsol": {"a_A": 3.38, "c_A": 4.683}, "LDA": {"a_A": 3.351, "c_A": 4.633}, "gap_eV": {"r²SCAN+rVV10": 1.73, "r²SCAN": 1.71, "PBEsol": 1.29, "LDA": 1.51, "HSE06": 2.52}, "last_filled_and_first_empty_levels'_shifts_from_the_wurtzite_phase_eV": {"HSE06": [0.31, -0.01]}}, "rock salt": {"search": "PET-MAD relaxed 51 starts, of which 51 kept this phase, and r²SCAN+rVV10 refined 5.", "r²SCAN+rVV10": {"a_A": 4.29, "volume_per_cation_site_A3": 19.74, "by_element": {"Ga": {"coordination": 5.6, "bond_A": 2.11, "bader_charge_e": 1.72}, "Nb": {"coordination": 5.5, "bond_A": 2.088, "bader_charge_e": 2.49}, "Ca": {"coordination": 6.0, "bond_A": 2.311, "bader_charge_e": 1.43}, "N": {"coordination": 5.6, "bond_A": 2.118, "bader_charge_e": -1.72}}}, "PBEsol": {"a_A": 4.3}, "LDA": {"a_A": 4.258}, "gap_eV": {"r²SCAN+rVV10": 1.62, "PBEsol": 1.14, "LDA": 1.17, "HSE06": 2.32}, "last_filled_and_first_empty_levels'_shifts_from_the_wurtzite_phase_eV": {"HSE06": [-0.08, -0.6]}}, "zinc blende": {"search": "PET-MAD relaxed 51 starts, of which 51 kept this phase, and r²SCAN+rVV10 refined 2.", "r²SCAN+rVV10": {"a_A": 4.566, "volume_per_cation_site_A3": 23.8, "by_element": {"Ga": {"coordination": 3.9, "bond_A": 1.951, "bader_charge_e": 1.64}, "Nb": {"coordination": 4.0, "bond_A": 1.952, "bader_charge_e": 2.36}, "Ca": {"coordination": 4.0, "bond_A": 2.242, "bader_charge_e": 1.44}, "N": {"coordination": 3.8, "bond_A": 1.958, "bader_charge_e": -1.65}}}, "r²SCAN": {"a_A": 4.576}, "PBEsol": {"a_A": 4.572}, "LDA": {"a_A": 4.53}, "gap_eV": {"r²SCAN+rVV10": 1.45, "r²SCAN": 1.44, "PBEsol": 1.04, "LDA": 1.2, "HSE06": 2.3}, "last_filled_and_first_empty_levels'_shifts_from_the_wurtzite_phase_eV": {"HSE06": [0.34, -0.21]}}}, "r²SCAN+rVV10_structure_of_the_wurtzite_phase": {"cell_A": [[9.72, 0.0, 0.0], [0.0, 11.224, 0.0], [0.0, 0.0, 10.442]], "fractional_positions": {"Ga": "0.9994 0.0023 0.0013; 0.1658 0.2485 0.9992; 0.0005 0.1617 0.2497; 0.1597 0.4142 0.2488; 0.9971 0.9992 0.4995; 0.1610 0.2519 0.4958; 0.0005 0.1671 0.7488; 0.1582 0.4131 0.7556; 0.0026 0.5023 0.9984; 0.1602 0.7534 0.0044; 0.0086 0.6658 0.2521; 0.1651 0.9176 0.2508; 0.9944 0.4966 0.5053; 0.1604 0.7550 0.4944; 0.9950 0.6645 0.7497; 0.1619 0.9221 0.7569; 0.3329 0.0018 0.0012; 0.5023 0.2487 0.0031; 0.3320 0.1738 0.2475; 0.5010 0.4105 0.2534; 0.5068 0.2445 0.4939; 0.3334 0.1605 0.7520; 0.3327 0.4950 0.0127; 0.5019 0.7538 0.9983; 0.3278 0.6702 0.2526; 0.5011 0.9222 0.2503; 0.5014 0.7561 0.4974; 0.5022 0.9224 0.7543; 0.6687 0.0010 0.0001; 0.8334 0.2436 0.9974; 0.6701 0.1596 0.2494; 0.6739 0.9975 0.4999; 0.8340 0.2478 0.5032; 0.6666 0.1599 0.7474; 0.8342 0.4158 0.7507; 0.6644 0.5010 0.9944; 0.8363 0.7529 0.9959; 0.8366 0.9221 0.2517; 0.6757 0.4947 0.5080; 0.8393 0.7524 0.5010; 0.6749 0.6693 0.7502; 0.8365 0.9179 0.7509", "Ca": "0.3356 0.0064 0.4956; 0.4963 0.4078 0.7453; 0.3293 0.4952 0.4825; 0.8357 0.4105 0.2476", "Nb": "0.3279 0.6756 0.7521; 0.6647 0.6741 0.2497", "N": "0.0019 0.9967 0.1869; 0.1629 0.2492 0.1843; 0.9976 0.1622 0.4392; 0.1351 0.4071 0.4290; 0.9998 0.0013 0.6893; 0.1684 0.2503 0.6885; 0.0021 0.1655 0.9353; 0.1683 0.4159 0.9416; 0.0194 0.5135 0.1779; 0.1679 0.7533 0.1882; 0.9982 0.6630 0.4405; 0.1447 0.9109 0.4320; 0.0005 0.4999 0.6954; 0.1585 0.7547 0.6899; 0.9995 0.6691 0.9365; 0.1645 0.9168 0.9446; 0.3334 0.0025 0.1927; 0.5058 0.2469 0.1891; 0.3316 0.1962 0.4268; 0.5292 0.4067 0.4357; 0.3303 0.9932 0.7121; 0.4996 0.2194 0.6766; 0.3341 0.1681 0.9419; 0.4984 0.4171 0.9608; 0.3338 0.4997 0.2033; 0.4949 0.7534 0.1862; 0.3328 0.6913 0.4357; 0.5262 0.9091 0.4304; 0.3072 0.5206 0.7023; 0.5041 0.7506 0.6887; 0.3318 0.6670 0.9437; 0.5013 0.9171 0.9427; 0.6677 0.9943 0.1859; 0.8345 0.2231 0.1785; 0.6733 0.1599 0.4368; 0.8346 0.4127 0.4616; 0.6708 0.9935 0.6893; 0.8323 0.2475 0.6934; 0.6650 0.1646 0.9355; 0.8329 0.4160 0.9446; 0.6476 0.5196 0.1845; 0.8368 0.7510 0.1878; 0.6696 0.6642 0.4377; 0.8354 0.9141 0.4382; 0.6834 0.5117 0.6912; 0.8367 0.7536 0.6883; 0.6676 0.6705 0.9400; 0.8346 0.9176 0.9391"}}, "notes_on_the_results": {"doubts": ["In r²SCAN, the rock salt phase distorted past our own limit of 0.40 Å rms. It ended 0.76 Å rms from that lattice's sites."]}, "run_times": ["one phase's search with PET-MAD, and its r²SCAN+rVV10 relaxations in our DFT code, 6 runs (96 atoms): 105 to 372 s each on 8 vCPUs (AMD EPYC, AMD EPYC 9755, Intel Xeon).", "one route's r²SCAN+rVV10 relaxations and elastic bands in our DFT code, with starts and steps from PET-MAD (96 atoms): 840 s on 8 vCPUs (AMD EPYC 9755).", "r²SCAN+rVV10 single points in our DFT code, with a search for lower electronic states and Bader charges (96 atoms): 1,009 s on 8 vCPUs (AMD EPYC 9755).", "the phases, bands and saddle relaxed again in r²SCAN, in our DFT code, with steps from PET-MAD (96 atoms): 893 s on 8 vCPUs (AMD EPYC 9755).", "r²SCAN single points in our DFT code, with a search for lower electronic states (96 atoms): 516 s on 8 vCPUs (AMD EPYC 9755).", "the phases, bands and saddle relaxed again in PBEsol, in our DFT code, with steps from PET-MAD (96 atoms): 621 s on 8 vCPUs (AMD EPYC 9755).", "PBEsol single points in our DFT code, with a search for lower electronic states (96 atoms): 116 s on 8 vCPUs (AMD EPYC 9755).", "the phases, bands and saddle relaxed again in LDA, in our DFT code, with steps from PET-MAD (96 atoms): 494 s on 8 vCPUs (AMD EPYC 9755).", "LDA single points in our DFT code, with a search for lower electronic states (96 atoms): 95 s on 8 vCPUs (AMD EPYC 9755).", "HSE06 single points in our DFT code, with a search for lower electronic states (96 atoms): 45 s on one H100."]}